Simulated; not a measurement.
{"formula": "Rh3Bi2S2", "space_group": "C2/m", "property": "vacancy", "of": {"defect": "S vacancy", "charge": 0}, "method": {"name": "r²SCAN supercell, relaxed in a fixed cell", "program": "dft", "known_error": "In 25 pure metals the vacancy's energy was 0.3 eV from the measured one on average and up to 1.1 eV off; no alloy or metallic compound was checked, and of magnetic compounds only two oxides, whose O vacancies were 0.3 and 0.9 eV too high."}, "notes": ["It is in a supercell of 56 atoms that repeats every 11.4 Å.", "In the compound the chemical potential of S is at most its element's, and wherever it is lower, the vacancy costs less by as much.", "The values leave out spin–orbit coupling."], "values": {"formation_energy_with_its_atom_put_in_its_element_eV": 2.36, "the_same_with_no_atom_moved_eV": 2.87, "element_as": "orthorhombic S₈ (space group Fddd)", "change_of_net_moment_muB": 0.0}, "structure": {"cell": {"a": 11.357, "b": 8.442, "c": 7.993, "beta": 132.8}, "sites": [["Rh", "4e", 0.25, 0.25, 0], ["Rh", "4g", 0, 0.2275, 0], ["Rh", "4i", 0.2336, 0, 0.7469], ["Bi", "4i", 0.0037, 0, 0.2514], ["Bi", "4i", 0.4874, 0, 0.2237], ["S", "8j", 0.2259, 0.2689, 0.6918]], "relaxed_in": "r²SCAN", "starting_structure": "a calculated one from the Materials Project"}, "ground_state": {"method": "r²SCAN", "program": "dft", "energy_above_hull_meV_per_atom": 11, "magnetic_order": "none"}, "notes_on_the_results": {"notes": ["Relaxing moves the nearest atoms: 3 Rh by between 0.03 Å inwards and 0.09 Å outwards.", "A learned potential (PET-OMat) gave DFT its first guess, and found no other low minimum by pushing the atoms around this vacancy.", "The remaining notes are on the crystal's structure and ground state.", "Spin–orbit coupling takes the ground state's density of states at the Fermi level from 0.30 to 0.38 per eV per atom."]}, "run_times": {"this_property": ["The learned potential PET-OMat, relaxations of a supercell with a vacancy (55 atoms, 1 defect position): 26 s on 16 vCPUs (AMD EPYC).", "r²SCAN relaxation in a fixed cell, 2 runs (16 k-points): 89 s (55 atoms, 9 steps) and 97 s (56 atoms, 7 steps) on 16 vCPUs (Intel Xeon).", "r²SCAN single point, 5 runs: from 22 s (14 atoms, 500 k-points) to 3.9 min (55 atoms, 5×5×5 k-mesh) on 16 vCPUs (Intel Xeon), summing to 8.5 min.", "r²SCAN single point (14 atoms, 4×4×4 k-mesh): 16 s on 4 vCPUs (Intel Xeon).", "Together these used 3.2 vCPU-hours.", "Its runs, timed or not, include those on the perfect crystal, but not any shared ones behind its element's energy."]}}